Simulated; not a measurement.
{"guest": "F", "face": "C49-TiSi₂(021)", "about": "F on the face and between the atoms under it. That bears on whether it gathers at the face of a growing film of TiSi2, or is buried in it. The face was cut from the crystal with a = 3.54, b = 13.59, c = 3.57 Å, with Si outermost. By rev-vdW-DF2's static energies this ending would take up more Si even at the film's Si-poor limit, so the real face would probably be partly covered.", "coverage": "1 F atom in the cell, or 1.2 on each nm²", "method": "Plane-wave PAW DFT in VASP 6.6.1, with its usual datasets at 450 eV. rev-vdW-DF2 made the structures, from the proposals of the learned potential PET-MAD. RPBE, BEEF-vdW and r²SCAN+rVV10 are single points on those, with all lengths scaled to each one's own lattice. The face is an ideal one, in a small cell with no other defect, and energies are electronic unless they say otherwise. The slab is Ti24Si48, 11.8 Å thick with its lowest 24 atoms held, in a cell of 0.81 nm² by 25.3 Å. Its k-mesh is 2×2 shifted for structures and 4×4 shifted for energies, which are extrapolated from a Gaussian smearing of 0.2 eV, and have a dipole correction. The slab's runs have no spin, and each state was tested for a magnet from one start in rev-vdW-DF2. Against rev-vdW-DF2's, lengths are +0.8% in RPBE, -0.1% in BEEF-vdW, -0.4% in r²SCAN+rVV10. A depth is measured from the surface that a ball of radius 4 Å traces as it rolls over the film's nuclei. An atom is on the face where that is negative, shallow down to 2.37 Å, and deep from there to 4.73 Å.", "search": "PET-MAD relaxed 224 starts of the atom, on the face and under it, and found 25 minima that leave the other atoms on their sites. DFT relaxed the lowest few of each zone. A zone's state is the lowest that ended there. Any structure in which whole planes of the film had slid was set aside, even if lower, since these values are for the unfaulted film. PET-MAD then tried 22 bands between near minima, and 48 pushes of the atom. A top is the highest saddle that DFT converged on the lowest route that was found between two states, and was followed down on both sides. A route may begin at any site on the face whose depth is less than −0.8 Å, since moves along the face are taken to be easier. A lower state or route may exist, and a hop this near the face needn't have the bulk's barrier. Last, as a test, each buried state with a film atom over 0.6 Å off its clean site was shaken at random, by about 0.08 Å an atom, and relaxed again. One such shake can miss an unstable state.", "known_errors": ["Our check against measurements, mostly quoted ones, had only lone atoms in pure metals, with no halogen and only two on a lattice site. It added the interstitials' zero-point energies. For the deepest H's energy against the enthalpy of solution in the bulk, in 14 cases (H), rev-vdW-DF2 was off by a mean 0.11 eV (24% of their mean size), and by 21% in the changes between them, which met our mark. The first figure is 42% in RPBE, 52% in BEEF-vdW and 23% in r²SCAN+rVV10. For the face's state against the deepest, beside the enthalpy of segregation, in 15 cases (C, S, Si and H), rev-vdW-DF2 was off by a mean 0.29 eV (23% of their mean size), and by 56% in the changes between them, which missed our mark. The first figure is 25% in RPBE, 25% in BEEF-vdW and 30% in r²SCAN+rVV10. Those on a lattice site were off by 0.70 eV (50%) and 0.75 eV (79%), against measurements that we had marked beforehand as weak.", "For the barriers against measured ones, most of which are of diffusion in the bulk and were set beside the inner hop's, in 15 cases (C, H, N and O), rev-vdW-DF2 was off by a mean 0.24 eV (18% of their mean size), and by 34% in the changes between them, which missed our mark. The first figure is 17% in RPBE, 19% in BEEF-vdW and 19% in r²SCAN+rVV10.", "In random samples, the differences between a case's states and tops moved by a mean 0.01 eV (1% of their mean size) and at most 0.10 eV, in 174 cases, with two more k-points each way in rev-vdW-DF2. Lone atoms' formation energies then moved by a mean 0.01 eV (1% of their mean size) and at most 0.14 eV, in 171 cases. The Bader charges' grid wasn't tested.", "Our DFT code, a second code with its own datasets, differed on the energies between states and tops by a mean 0.02 eV (1% of their mean size) and at most 0.14 eV, in 122 cases, and in r²SCAN+rVV10 by a mean 0.02 eV (1% of their mean size) and at most 0.15 eV, in 122 cases. It didn't repeat the formation energies.", "On lattice sites, a larger slab moved those differences in rev-vdW-DF2 by a mean 0.11 eV (13% of their mean size) and at most 0.53 eV, in 18 cases, and the formation energies by a mean 0.09 eV (5% of their mean size) and at most 0.59 eV, in 20 cases.", "Between the atoms, a larger slab moved those differences in rev-vdW-DF2 by a mean 0.08 eV (4% of their mean size) and at most 0.37 eV, in 9 cases, and the formation energies by a mean 0.05 eV (4% of their mean size) and at most 0.20 eV, in 9 cases.", "With three times the starts, on the same potential, 1 of 119 states and 1 of 15 tops were new or over 0.05 eV lower."], "states": {"on the face": {"formation_energy_eV": {"from": "HF less ½ H2, in the gas", "rev-vdW-DF2": -1.29, "RPBE": -1.0, "BEEF-vdW": -1.24, "r²SCAN+rVV10": -1.41, "range": "0.41 eV, 33% of their mean size", "signs": "agree"}, "in_rev-vdW-DF2": {"depth_Å": -1.62, "height_over_the_clean_face's_outermost_atoms_Å": 0.72, "nearest_neighbours_Å": {"Si": [1.73]}, "bader_charge_e": -0.86, "largest_move_of_a_film_atom_Å": 0.31, "strain_energy_of_the_film_without_its_guests_on_the_structures_mesh_eV": 0.19, "wavenumbers_cm-1": "154 165 483", "it_and_its_neighbours_Å": "F 0.00 0.00 0.72; Si -1.01 0.70 -0.49"}}, "shallow": {"formation_energy_eV": {"from": "HF less ½ H2, in the gas", "rev-vdW-DF2": 1.61, "RPBE": 2.12, "BEEF-vdW": 1.9, "r²SCAN+rVV10": 1.66, "range": "0.51 eV, 28% of their mean size", "signs": "agree"}, "energy_over_that_on_the_face_eV": {"rev-vdW-DF2": 2.9, "RPBE": 3.12, "BEEF-vdW": 3.14, "r²SCAN+rVV10": 3.07, "range": "0.24 eV, 8% of their mean size", "signs": "agree"}, "in_rev-vdW-DF2": {"depth_Å": 1.52, "height_over_the_clean_face's_outermost_atoms_Å": -2.25, "nearest_neighbours_Å": {"Si": [1.84], "Ti": [2.21, 2.24]}, "bader_charge_e": -0.94, "largest_move_of_a_film_atom_Å": 1.27, "strain_energy_of_the_film_without_its_guests_on_the_structures_mesh_eV": 1.38, "wavenumbers_cm-1": "197 271 326", "it_and_its_neighbours_Å": "F 0.00 0.00 -2.25; Si 0.60 -0.42 -0.56; Ti -1.59 1.10 -1.18; Ti -0.10 0.07 -4.48"}}, "deep": {"formation_energy_eV": {"from": "HF less ½ H2, in the gas", "rev-vdW-DF2": 2.66, "RPBE": 3.13, "BEEF-vdW": 2.97, "r²SCAN+rVV10": 2.74, "range": "0.47 eV, 16% of their mean size", "signs": "agree"}, "energy_over_that_on_the_face_eV": {"rev-vdW-DF2": 3.95, "RPBE": 4.13, "BEEF-vdW": 4.21, "r²SCAN+rVV10": 4.14, "range": "0.26 eV, 6% of their mean size", "signs": "agree"}, "in_rev-vdW-DF2": {"depth_Å": 3.06, "height_over_the_clean_face's_outermost_atoms_Å": -3.8, "nearest_neighbours_Å": {"Si": [1.72], "Ti": [2.06]}, "bader_charge_e": -0.96, "largest_move_of_a_film_atom_Å": 0.75, "strain_energy_of_the_film_without_its_guests_on_the_structures_mesh_eV": 1.97, "wavenumbers_cm-1": "220 307 537", "it_and_its_neighbours_Å": "F 0.00 0.00 -3.80; Si 0.90 -1.31 -3.13; Ti 0.29 1.91 -4.51"}}}, "barriers": {"rates": "By transition-state theory for one atom, at kT/h over the highest in free energy of the top and the two states, with no tunnelling or count of equivalent paths. Only that atom vibrates, harmonically and as in rev-vdW-DF2, with modes under 50 cm⁻¹ raised to that. At a top it has the two modes across its own motion.", "°C": [200, 300, 400], "from the face to the shallow state": {"route": "PET-MAD's route has 1 saddle.", "inward": {"barrier_eV": {"rev-vdW-DF2": 3.21, "RPBE": 3.33, "BEEF-vdW": 3.41, "r²SCAN+rVV10": 3.39, "range": "0.20 eV, 6% of their mean size"}, "rev-vdW-DF2_zero_point_change_to_the_top_eV": -0.01, "rev-vdW-DF2_prefactor_at_300_°C_per_s": "3.4e+12", "log10_rate_constant_per_s": {"rev-vdW-DF2": [-21.6, -15.6, -11.4], "RPBE": [-22.8, -16.7, -12.3], "BEEF-vdW": [-23.6, -17.3, -12.8], "r²SCAN+rVV10": [-23.4, -17.1, -12.7], "range": [2.0, 1.7, 1.4]}}, "outward": {"barrier_eV": {"rev-vdW-DF2": 0.31, "RPBE": 0.22, "BEEF-vdW": 0.27, "r²SCAN+rVV10": 0.32, "range": "0.10 eV, 36% of their mean size"}, "rev-vdW-DF2_zero_point_change_to_the_top_eV": -0.01, "rev-vdW-DF2_prefactor_at_300_°C_per_s": "4.9e+12", "log10_rate_constant_per_s": {"rev-vdW-DF2": [9.5, 10.1, 10.5], "RPBE": [10.5, 10.9, 11.2], "BEEF-vdW": [9.9, 10.4, 10.8], "r²SCAN+rVV10": [9.4, 10.0, 10.4], "range": [1.1, 0.9, 0.8]}}, "top_in_rev-vdW-DF2": {"depth_Å": 1.19, "height_over_the_clean_face's_outermost_atoms_Å": -1.67, "nearest_neighbours_Å": {"Si": [1.79], "Ti": [2.09]}, "bader_charge_e": -0.93, "largest_move_of_a_film_atom_Å": 1.8, "strain_energy_of_the_film_without_its_guests_on_the_structures_mesh_eV": 1.96, "wavenumbers_cm-1": "260 321", "it_and_its_neighbours_Å": "F 0.00 0.00 -1.67; Si 0.67 -0.17 -0.02; Ti -1.48 1.40 -1.22"}, "minima_on_its_two_sides_in_rev-vdW-DF2": {"outer": {"is": "on the face", "depth_Å": -1.74, "eV_against_the_top_on_the_structures_mesh": -2.35}, "inner": {"is": "shallow", "depth_Å": 1.52, "eV_against_the_top_on_the_structures_mesh": -0.23}}}, "from the shallow state to the deep state": {"route": "PET-MAD's route has 2 saddles, of which DFT tried the highest 2. DFT tried the tops of 2 routes.", "inward": {"barrier_eV": {"rev-vdW-DF2": 1.07, "RPBE": 1.02, "BEEF-vdW": 1.08, "r²SCAN+rVV10": 1.09, "range": "0.07 eV, 7% of their mean size"}, "rev-vdW-DF2_zero_point_change_to_the_top_eV": 0.0, "rev-vdW-DF2_prefactor_at_300_°C_per_s": "3.7e+12", "log10_rate_constant_per_s": {"rev-vdW-DF2": [1.1, 3.1, 4.5], "RPBE": [1.8, 3.7, 5.0], "BEEF-vdW": [1.0, 3.0, 4.4], "r²SCAN+rVV10": [0.9, 3.0, 4.4], "range": [0.9, 0.7, 0.6]}}, "outward": {"barrier_eV": {"rev-vdW-DF2": 0.02, "RPBE": 0.0, "BEEF-vdW": 0.01, "r²SCAN+rVV10": 0.01, "range": "0.02 eV, of values near zero"}, "rev-vdW-DF2_zero_point_change_to_the_top_eV": -0.02, "rev-vdW-DF2_prefactor_at_300_°C_per_s": "5.8e+12", "log10_rate_constant_per_s": {"rev-vdW-DF2": [12.7, 12.7, 12.7], "RPBE": [13.0, 13.0, 13.0], "BEEF-vdW": [12.8, 12.8, 12.9], "r²SCAN+rVV10": [12.8, 12.8, 12.8], "range": [0.3, 0.3, 0.3]}}, "top_in_rev-vdW-DF2": {"depth_Å": 2.79, "height_over_the_clean_face's_outermost_atoms_Å": -3.58, "nearest_neighbours_Å": {"Si": [1.7], "Ti": [2.03]}, "bader_charge_e": -0.96, "largest_move_of_a_film_atom_Å": 0.78, "strain_energy_of_the_film_without_its_guests_on_the_structures_mesh_eV": 2.14, "wavenumbers_cm-1": "245 570", "it_and_its_neighbours_Å": "F 0.00 0.00 -3.58; Si 0.64 -1.51 -3.14; Ti 0.09 1.77 -4.56"}, "minima_on_its_two_sides_in_rev-vdW-DF2": {"outer": {"is": "shallow", "depth_Å": 1.99, "eV_against_the_top_on_the_structures_mesh": -0.74}, "inner": {"is": "deep", "depth_Å": 3.06, "eV_against_the_top_on_the_structures_mesh": -0.03}}}}, "doubts": ["Some of these results are doubtful; see the notes after them."], "notes_on_the_results": {"doubts": ["The shallow state has one of the film's atoms 1.3 Å off its site, so its energy includes that rearrangement.", "The shallow state isn't the lowest that was found. A structure with one of the film's atoms moved by over 1.5 Å lies 0.36 eV lower, in rev-vdW-DF2 on the structures' mesh, and such structures weren't sought for themselves.", "The deep state isn't the lowest that was found. A structure with one of the film's atoms moved by over 1.5 Å lies 0.45 eV lower, in rev-vdW-DF2 on the structures' mesh, and such structures weren't sought for themselves.", "The top before the deep state isn't on PET-MAD's lowest route, which gave none in DFT, so it may be too high. Its highest saddle lay under one of the two states."]}, "run_times": ["rev-vdW-DF2 single points on a crystal at several volumes in VASP (6 atoms): 1,139 s on 16 vCPUs (AMD EPYC).", "RPBE single points on a crystal at several volumes in VASP (6 atoms): 303 s on 16 vCPUs (Intel Xeon).", "BEEF-vdW single points on a crystal at several volumes in VASP (6 atoms): 1,017 s on 16 vCPUs (AMD EPYC).", "r²SCAN+rVV10 single points on a crystal at several volumes in VASP (6 atoms): 1,072 s on 16 vCPUs (AMD EPYC).", "a search with the learned potential PET-MAD, 6 runs (72 to 73 atoms): 16 to 2,610 s each on 16 vCPUs (AMD EPYC).", "rev-vdW-DF2 relaxation of a slab in VASP, with the learned potential PET-MAD choosing the steps, 16 runs (72 to 73 atoms): 392 to 1,685 s each on 16 vCPUs (AMD EPYC, Intel Xeon).", "rev-vdW-DF2 single point on a slab in VASP, with Bader's charges by critic2, 6 runs (72 to 73 atoms): 697 to 1,366 s each on 16 vCPUs (AMD EPYC, Intel Xeon).", "RPBE, BEEF-vdW and r²SCAN+rVV10 single points on a slab in VASP, 6 runs (72 to 73 atoms): 3,115 to 8,143 s each on 16 vCPUs (AMD EPYC, Intel Xeon).", "rev-vdW-DF2 test for spin in VASP (72 atoms): 1,034 s on 16 vCPUs (Intel Xeon).", "rev-vdW-DF2 test for spin, force constants of a guest, and single point without it in VASP, 5 runs (73 atoms): 1,194 to 3,798 s each on 16 vCPUs (AMD EPYC, Intel Xeon).", "rev-vdW-DF2 search for a saddle in VASP, with the learned potential PET-MAD choosing the steps, 3 runs (73 atoms): 823 to 1,534 s each on 16 vCPUs (AMD EPYC).", "rev-vdW-DF2 relaxations from a saddle's two sides in VASP, with the learned potential PET-MAD choosing the steps, 3 runs (73 atoms): 836 to 1,902 s each on 16 vCPUs (AMD EPYC, Intel Xeon).", "rev-vdW-DF2 relaxation of a molecule, and its single points in four functionals, in VASP, 2 runs (2 atoms): 132 to 278 s each on 16 vCPUs (AMD EPYC, Intel Xeon)."]}